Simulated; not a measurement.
{"property": "adsorption energy beyond DFT", "adsorbate": "SiCl4", "adsorbate_name": "silicon tetrachloride", "adsorbate_formula": "Cl4Si", "surface": "θ-TaN(0001), with a full layer of NH in the places of the next N", "series": ["Adsorption of the chlorosilanes on θ-TaN(0001), with a full layer of NH in the places of the next N, changing the number of Cl", "Adsorption of the compounds SiX4 on θ-TaN(0001), with a full layer of NH in the places of the next N, changing the ligands", "Adsorption of the compounds MCl4 on θ-TaN(0001), with a full layer of NH in the places of the next N, changing the central atom M", "Adsorption of SiCl4 on NHx-ended nitrides, changing the nitride"], "definition": "The energy of the slab with one adsorbate, less those of the relaxed clean slab and the free adsorbate, so that a negative one means binding. It has no zero-point, thermal or spin–orbit term.", "slab": "The slab was cut from the bulk crystal, with 7 atomic layers, and Ta outermost on both sides. The lowest 3 are held at the bulk's places. Its cell has 48 Ta, 48 N and 12 H, and one adsorbate on one side, which is 1.12 per nm².", "structures": "A value beyond DFT is from single points on r²SCAN+rVV10's lattice and structures, and not at its own minimum. The structure with the adsorbate is the lowest found in which it stays whole, from poses that learned potentials proposed. No atom of it is within bonding distance of the surface, and it has no ordinary hydrogen bond.", "methods": {"RPA": "Exact exchange and the RPA's correlation on PBEsol's orbitals, with PAW, cutoffs of 570 eV for the orbitals and 200 eV for the response, and the DFT code's own corrections for that cutoff and for the mesh. It takes the whole slab, without spin, in a cell 28 Å high, with a shifted 2×2 mesh, and the free adsorbate in a box. The slab has Fermi–Dirac smearing of 0.1 eV.", "the functionals": "Plane-wave PAW DFT, with a dipole correction and Gaussian smearing of 0.2 eV, extrapolated to none. r²SCAN+rVV10 relaxed the slabs at a cutoff of 570 eV with a shifted 2×2 mesh, and their energies are single points with a shifted 3×3 mesh. rev-vdW-DF2 and vdW-DF2 each relaxed the lowest structure and its references again, with no search of its own (so a looser form may be lower in it) and with the slab scaled to its own lattice, at 510 eV (570 for vdW-DF2). The free adsorbate is in a box, at Γ with 0.01 eV of smearing. The DFT code's cutoffs are the middle of a smooth edge, and its single points have its search for lower electronic states. The slab's runs have no spin."}, "known_errors": {"beyond DFT": "This sort of face and adsorbate is unchecked against measurements. In tests of convergence alone, a finer mesh or a higher response cutoff moved the RPA by 0.01 eV (1%) on average.", "the functionals": "This sort of face wasn't checked against measurements. On others r²SCAN+rVV10 mostly bound small adsorbates too strongly, with mean errors of 23% for atoms, radicals and CO on bare metals, 31% for other molecules there and 41% on bare conducting compounds. Against the RPA on its own structures, on Cu, Ru, Mo and TiN, r²SCAN+rVV10 bound molecules more strongly by 0.42 eV on average (44%, in 38 cases), and atoms and radicals by 0.45 eV (12%, in 17). rev-vdW-DF2 did so by 21% and 13%. In 70 random cases, two searches that were at least as thorough as this one differed by over 0.05 eV in five (by up to 1.2 eV, or about 50%), and in a sixth only one of them found a minimum with the molecule whole. So a lower structure is missed in a few per cent or more. In 25 cases, 1.3 to 2 times the area moved the energy by 0.02 eV on average (1%), and 0.19 at most. On ten metallic faces two more held layers moved CO's and O's energies by 0.06 eV on average (2%), and by 0.13 at most."}, "notes": ["θ-TaN has the structure of WC, and isn't the usual hexagonal phase, ε. Barrier films are mostly cubic or amorphous. The full, ordered layer is an idealised ending."], "adsorption_energy_eV": {"RPA": -0.33, "r²SCAN+rVV10": -0.42, "rev-vdW-DF2": -0.36, "vdW-DF2": -0.4}, "agreement": "All the methods agree on the sign.", "structure": {"about": "In Å, from the slab's nearest atom, with z along the outward normal.", "cell_ang": [[10.15, 0.0, 0.0], [-5.075, 8.79, 0.0], [0.0, 0.0, 32.0]], "adsorbate": ["Si 3.34 0.00 3.04", "Cl 4.22 1.70 2.36", "Cl 4.36 -1.60 2.36", "Cl 3.34 0.00 5.06", "Cl 1.43 -0.08 2.36"], "nearest_atoms_of_the_slab": ["H 0.00 0.00 0.00", "H 5.09 2.93 0.00", "H 5.09 -2.94 0.00", "H 2.54 1.48 0.00", "H 5.10 0.00 0.00", "H 2.54 -1.48 0.00", "N 0.00 -0.01 -1.01", "N 5.08 2.92 -1.01", "N 5.08 -2.94 -1.01", "N 2.54 1.46 -1.01", "N 5.08 -0.01 -1.01", "N 2.54 -1.48 -1.01"]}, "run_times": ["the RPA on PBEsol's orbitals, in the DFT code, 2 runs (108 to 113 atoms): 219 to 228 s each on one H200.", "the RPA on PBEsol's orbitals, for the free adsorbate, in the DFT code (5 atoms): 21 s on one H100."]}